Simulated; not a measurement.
{"formula": "Mg5Au2Bi2", "space_group": "Cmce", "property": "electric field gradients and quadrupole couplings", "method": {"name": "r²SCAN", "program": "dft", "known_error": "In our tests on 74 crystals, 83 quadrupole couplings of various elements lay typically 10% from the measured ones, and within 25% four times in five, though small ones can be far off."}, "notes": ["Spin–orbit coupling is left out, which can move the gradients at and beside Au and Bi. In our tests it moved some heavy elements' by next to nothing, and Bi's in Bi₂Se₃ by over half."], "caution": "Some of these results are doubtful; see the notes after them.", "structure": {"cell": {"a": 15.095, "b": 7.364, "c": 7.412}, "sites": [["Mg", "4a", 0, 0, 0], ["Mg", "16g", 0.1176, 0.1605, 0.3402], ["Au", "8f", 0, 0.1382, 0.6381], ["Bi", "8d", 0.2036, 0, 0]], "relaxed_in": "r²SCAN", "starting_structure": "a calculated one from the Alexandria database"}, "values": {"sites": null}, "ground_state": {"method": "r²SCAN", "program": "dft", "energy_above_hull_meV_per_atom": 68, "magnetic_order": "none"}, "notes_on_the_results": {"notes": ["The gradients are for atoms at rest. Vzz is the tensor's principal value of largest size, in 10²¹ V/m², and η its asymmetry. C_Q is the size of eQVzz/h, for ²⁰⁹Bi, which has spin 9/2 and Q = −422 mb (arXiv:2503.19488). A site's number counts its element's sites in the structure's order. None is given as a value, since a gradient at Bi didn't settle.", "The gradient at Bi didn't settle, since its Vzz of about −2.16 changes by 0.85 on a coarser mesh of k-points.", "Vzz at other sites: Mg1 +0.77, Mg2 +0.28, Au −18.4.", "At another element's site that isn't called unsure, a coarser mesh of k-points may change the gradient by up to a quarter, or by 0.04 × 10²¹ V/m² where it is small."]}, "run_times": {"this_property": ["r²SCAN single point with electric field gradients, 2 runs (18 atoms, 800 eV cutoff): 54 s (300 k-points) and 2.2 min (560 k-points) on 16 vCPUs (Intel Xeon)."]}}